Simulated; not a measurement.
{"molecule": "B(O)H", "what": "The cross section and rate for the ionisation of hydridooxoboron by electrons, with its polarisability, in the gas", "formula": "HBO", "about": "Each species is calculated as one molecule in vacuum, in its lowest form found. Molecules are chosen to fill series, and some have never been made.", "series": ["The ions of M(O)H, in the gas", "The ions of B(O)X, in the gas"], "method": {"structure": "The lowest form found of the neutral, a singlet, from starts that the learned potential OrbMol-v2 proposed. It was relaxed in ωB97X-D3(BJ), in PySCF.", "cross_section": "The binary-encounter-Bethe (BEB) model of Kim and Rudd (Phys. Rev. A 50, 3954), a formula with no fitted constant, on the binding and kinetic energies of Hartree–Fock orbitals from PySCF 2.15.1. Those are in def2-TZVP. The level with the largest share (100%) of the orbital that ωB97X-D3(BJ)'s ion lacks is moved to ωB97M-V's vertical ionisation energy, as is any that lies above that, and the others keep Hartree–Fock's energies, which are often too deep. The rates depend strongly on those levels, so they're rougher than the peak. It's the total over all the ions that a collision gives, but leaves out excitation followed by autoionisation. Orbitals of like energies are listed together.", "on_G₀W₀'s_levels": "The same sum, on ωB97X-D3(BJ)'s orbitals in that basis, with their binding energies from PySCF's G₀W₀ (density-fitted, by analytic continuation), and with no level moved. Each estimates a band of the photoelectron spectrum, without spin–orbit coupling, though beyond about 20 eV a real band often breaks up into satellites. Levels that DFT puts deeper than 40 eV only keep DFT's energies, and are marked so. A level's make-up is Löwdin's, in the free atoms' orbitals.", "dipole_and_polarisability": "ωB97M-V without its VV10 term, in PySCF, with all electrons in x2c-TZVPPall and diffuse functions. The polarisability is the electronic part alone, from the dipole in small static fields."}, "checks_against_measurements": ["On 13 measured peak cross sections of main-group molecules (etchants, CO2 and halides of Si, Ga, Ge and Sn), BEB on Hartree–Fock's levels is off by a mean of 1.54 Å² (20.6%), and it misses the limits that were set beforehand (20% in values, 50% in their differences, and 85% of those with the right sign). Its mean signed error is -9.8%, and its largest is 3.71 Å². Its differences between related molecules are 38% off, and 10 of the 11 that are clearly not zero have the right sign. On those 13, BEB on G₀W₀'s levels is off by 22.7%, and misses the limits too. On 7 more (alcohols, oxides of nitrogen and C2H2), which are too few to judge, the two are off by 12.5% and 20.6%, or 16.1% and 19.5% with a rough value for SiMe4.", "The rates, and the cross sections away from the peak, aren't checked.", "On 240 measured photoelectron bands up to 20 eV, of 50 small closed-shell molecules with no metal (matched in order), G₀W₀ is off by a mean of 0.24 eV (1.6%) and at most 1.0 eV, which passes the limit of 3% that was set beforehand. On 58 measured first bands of closed shells, many with heavy atoms, G₀W₀ is off by a mean of 0.15 eV (1.3%) and at most 0.5 eV, which passes the limit of 3% that was set beforehand. Radicals' aren't checked.", "On 16 measured polarisabilities (of hydrides, halides, three metallocenes and OsO4), ωB97M-V is off by a mean of 0.31 Å³ (3.6%), which passes the limit of 6% that was set beforehand, as do its trends. It had no case like this one, so this counts as unchecked."], "vertical_ionisation_energy_eV": {"ωB97M-V": 13.49, "PBE0-D3(BJ)": 13.47, "r²SCAN-D4": 13.53, "B2GP-PLYP-D3(BJ)": 13.59, "CCSD(T)": 13.65}, "Hartree–Fock_orbitals_[binding_eV,kinetic_eV,electrons]": [[14.1, 51.4, 4, "moved to the ionisation energy"], [16.7, 58.0, 2], [18.3, 32.5, 2], [36.1, 77.6, 2], [208.1, 296.4, 2], [559.4, 794.5, 2]], "BEB_cross_section_Å²": {"15 eV": 0.147, "20 eV": 0.764, "30 eV": 1.9, "50 eV": 2.94, "70 eV": 3.27, "100 eV": 3.32, "200 eV": 2.79, "500 eV": 1.71, "1000 eV": 1.06}, "its_peak": {"eV": 88, "Å²": 3.33}, "BEB_rate_coefficient_for_Maxwellian_electrons_m³_per_s": {"kT = 2 eV": {"value": 2.1e-17, "with_the_methods'_highest_and_lowest_ionisation_energies": [1.9e-17, 2.1e-17]}, "kT = 3 eV": {"value": 2.8e-16, "with_the_methods'_highest_and_lowest_ionisation_energies": [2.6e-16, 2.8e-16]}, "kT = 5 eV": {"value": 2.7e-15, "with_the_methods'_highest_and_lowest_ionisation_energies": [2.5e-15, 2.7e-15]}, "kT = 10 eV": {"value": 1.8e-14, "with_the_methods'_highest_and_lowest_ionisation_energies": [1.8e-14, 1.8e-14]}}, "on_G₀W₀'s_levels": {"G₀W₀_levels_[binding_eV,kinetic_eV,electrons,make-up]": [[13.6, 52.4, 4, "77% O 2p, 21% B 2p"], [15.2, 64.7, 2, "79% O 2p"], [17.5, 27.6, 2, "43% H 1s, 29% B 2s"], [30.6, 79.2, 2, "70% O 2s"], [187.5, 295.8, 2, "99% B 1s", "DFT's"], [523.0, 793.8, 2, "100% O 1s", "DFT's"]], "BEB_cross_section_Å²": {"15 eV": 0.127, "20 eV": 0.834, "30 eV": 2.01, "50 eV": 3.11, "70 eV": 3.45, "100 eV": 3.49, "200 eV": 2.92, "500 eV": 1.79, "1000 eV": 1.11}, "its_peak": {"eV": 87, "Å²": 3.51}, "BEB_rate_coefficient_for_Maxwellian_electrons_m³_per_s": {"kT = 2 eV": 2.1e-17, "kT = 3 eV": 2.9e-16, "kT = 5 eV": 2.8e-15, "kT = 10 eV": 1.9e-14}, "agreement": "Its first level, at 13.63 eV, is 1% above ωB97M-V's vertical ionisation energy. Its peak is 5% above that on Hartree–Fock's levels, and its rate at kT = 3 eV is 5% above theirs."}, "in_ωB97M-V": {"dipole_moment_D": 2.81, "mean_polarisability_Å³": 2.51}, "atoms_in_ωB97X-D3(BJ)_Å": "B 0.000 0.000 0.000; O -0.134 -0.239 1.169; H 0.131 0.233 -1.143", "run_times": ["ωB97X-D3(BJ) relaxations of a neutral species, with its vibrations, and its single points in four functionals and with spin–orbit coupling, and its ions at that structure, its Hartree–Fock orbitals and its dipole in small fields, in PySCF (3 atoms): 35 s on 4 vCPUs (AMD EPYC).", "ωB97X-D3(BJ) single points of a neutral and its cation, with the neutral's Hartree–Fock orbitals and G0W0 levels, in PySCF (3 atoms): 9 s on 4 vCPUs (AMD EPYC)."]}